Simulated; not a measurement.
{"material": "YIr₂ on diamond(001)", "family": "contacts to diamond", "design": {"semiconductor": "diamond", "face": "(001)", "contact": "YIr2", "termination": null}, "name": "YIr₂ on diamond(001)", "semiconductor": "diamond", "semiconductor_face": "(001)", "contact": "YIr2", "contact_structure": "relaxed from COD 2310885", "contact_space_group": "Fd-3m", "spin": "none, so any magnetic order is left out", "terminating_element": null, "segregated_element": null, "method": "Periodic cells of alternating semiconductor and contact, each with two interfaces and its own orientation of the contact, which takes the strain. The learned potential PET-MAD chose each cell's endings and arrangement. Our DFT code then relaxed all but the semiconductor's middle in r²SCAN (PAW, 480 eV). A barrier joins r²SCAN's Fermi level to the bulk's HSE06 band edges through the electrostatic potential in that middle, with spin–orbit coupling in the valence edge. It and the interface energy are means of the cell's two interfaces. The interface energy is against the bulk semiconductor and the strained contact, whose strain energy is the learned potential's, at the chemical potentials given, which are in the middle of any range that is left free, and against the pure element for any added atoms. That with no reservoir has each cell at the potentials that favour it least, of those that the two crystals allow. A relaxation has settled once its forces are under 0.12 eV/Å and the next step promises under 0.03 eV, or once they are under 0.35 eV/Å and two steps have gained under 0.03 eV.", "check_against_measurements": {"summary": "This method failed its comparison with measurements on such contacts. Against published hole barriers of 38 contacts on bare or terminated diamond, it was 0.62 eV off (root mean square), and 0.31 eV too high on average. The difference between two contacts or terminations was 0.66 eV off, which ties with the 0.67 eV of predicting none. Compounds and interface energies are unchecked. That comparison came before terminated faces were made to keep their order, and a rerun of most of those cases was no better. The calculated gap is 5.30 eV, against a measured 5.47 (as quoted by Baumann and Nemanich, Journal of Applied Physics 83, 2072, 1998). So these values are this method's, and aren't known to be a real contact's.", "properties": {}}, "notes": ["every interface is clean and at 0 K; the search lets the outer 3 to 4 Å of each crystal mix, which for a reactive metal can take up most or all of the contact, as that may be only 11 Å thick", "the search is short and can miss the lowest arrangement, and the barriers have no image lowering or band bending", "the k-mesh is shifted to leave out the zone's centre, so states at a band's very edge aren't sampled; a negative barrier means that the Fermi level lies in the band, and its size is rough", "VASP supplied the band edges' small steps from the k-mesh to the true extrema, and the spin–orbit shift"], "electron_barrier_eV": 3.98, "hole_barrier_eV": 1.32, "hse06_band_gap_eV": 5.3, "interface_energy_J_per_m2": 4.19, "interface_energy_with_no_reservoir_J_per_m2": 4.55, "values_are": "means over the cells", "cells_without_a_result": 0, "barrier_standard_error_eV": 0.15, "barrier_standard_error_is": "from these cells' scatter", "chemical_potentials_against_the_elements_eV": {"C": 0.0, "Y": -1.33, "Ir": -0.66}, "cells": [{"contact_face": "(110)", "contact_strains_percent": [0.2, -5.5], "area_angstrom2": 38.0, "formula": "C132Ir22Y12", "electron_barrier_eV": 4.17, "hole_barrier_eV": 1.13, "interface_energy_J_per_m2": 3.88, "k_mesh": [6, 4, 1], "largest_force_eV_per_angstrom": 0.346, "relaxation_settled": true, "thickest_mixed_layer_angstrom": 0.0, "contact_atoms": 34, "contact_atoms_over_3.6_angstrom_from_the_semiconductors": 24, "structure_from_the_learned_potential": {"lattice_angstrom": [[5.035, 0.0, 0.0], [0.0, 7.553, 0.0], [-2.512, 0.0, 35.922]], "species": ["Y", "Y", "Ir", "Ir", "Ir", "Ir", "Y", "Ir", "Ir", "Y", "C", "C", "C", "C", "C", "C", "C", "C", "C", "C", "C", "C", "C", "C", "C", "C", "C", "C", "C", "C", "C", "C", "C", "C", "C", "C", "C", "C", "C", "C", "C", "C", "C", "C", "C", "C", "C", "C", "C", "C", "C", "C", "C", "C", "C", "C", "C", "C", "C", "C", "C", "C", "C", "C", "C", "C", "C", "C", "C", "C", "C", "C", "C", "C", "C", "C", "C", "C", "C", "C", "C", "C", "C", "C", "C", "C", "C", "C", "C", "C", "C", "C", "C", "C", "C", "C", "C", "C", "C", "C", "C", "C", "C", "C", "C", "C", "C", "C", "C", "C", "C", "C", "C", "C", "C", "C", "C", "C", "C", "C", "C", "C", "C", "C", "C", "C", "C", "C", "C", "C", "C", "C", "C", "C", "C", "C", "C", "C", "C", "C", "C", "C", "Y", "Ir", "Ir", "Y", "Ir", "Ir", "Ir", "Ir", "Y", "Y", "Ir", "Ir", "Ir", "Ir", "Y", "Y", "Ir", "Ir", "Ir", "Ir", "Y", "Y", "Ir", "Ir"], "cartesian_positions_angstrom": [[5.028, 0.967, -13.472], [2.51, 6.584, -13.44], [3.761, 3.819, -13.311], [1.261, 3.827, -13.31], [2.512, 1.767, -12.162], [5.024, 5.841, -12.12], [0.006, 2.699, -10.826], [1.275, 7.56, -10.659], [3.756, 0.041, -10.648], [2.526, 4.92, -10.492], [4.191, 3.784, -8.872], [0.853, 3.784, -8.874], [4.236, 6.345, -8.832], [0.806, 6.343, -8.838], [0.804, 1.188, -8.82], [4.234, 1.189, -8.822], [3.863, 2.511, -8.061], [1.182, 2.509, -8.065], [1.176, 5.037, -8.06], [3.874, 5.037, -8.058], [1.157, -0.012, -7.959], [3.877, 7.544, -7.96], [2.52, 2.515, -7.237], [2.526, 5.045, -7.219], [2.519, 0.0, -7.186], [0.006, 2.504, -7.054], [0.01, 5.046, -7.049], [-0.001, -0.003, -6.974], [2.528, 3.778, -6.301], [2.524, 1.266, -6.282], [2.517, 6.293, -6.276], [0.003, 3.774, -6.202], [0.005, 6.283, -6.165], [5.037, 1.266, -6.167], [3.769, 3.778, -5.349], [1.279, 3.776, -5.357], [1.277, 6.288, -5.329], [3.764, 6.288, -5.337], [3.764, 1.266, -5.333], [1.278, 1.271, -5.337], [3.764, 2.52, -4.451], [1.273, 2.524, -4.451], [1.272, 5.03, -4.452], [3.761, 7.552, -4.45], [3.763, 5.036, -4.45], [1.274, 7.557, -4.45], [2.518, 0.0, -3.561], [2.518, 2.518, -3.561], [2.518, 5.036, -3.561], [0.0, 0.0, -3.561], [0.0, 2.518, -3.561], [0.0, 5.036, -3.561], [2.518, 1.259, -2.67], [2.518, 3.777, -2.67], [2.518, 6.294, -2.67], [0.0, 1.259, -2.67], [0.0, 3.777, -2.67], [5.036, 6.294, -2.67], [3.777, 6.294, -1.78], [3.777, 1.259, -1.78], [3.777, 3.777, -1.78], [1.259, 6.294, -1.78], [1.259, 1.259, -1.78], [1.259, 3.777, -1.78], [3.777, 7.553, -0.89], [3.777, 2.518, -0.89], [3.777, 5.036, -0.89], [1.259, 7.553, -0.89], [1.259, 2.518, -0.89], [1.259, 5.036, -0.89], [0.0, 5.036, 0.0], [0.0, 0.0, 0.0], [0.0, 2.518, 0.0], [2.518, 5.036, 0.0], [2.518, 0.0, 0.0], [2.518, 2.518, 0.0], [0.0, 6.294, 0.89], [0.0, 1.259, 0.89], [0.0, 3.777, 0.89], [2.518, 6.294, 0.89], [2.518, 1.259, 0.89], [2.518, 3.777, 0.89], [1.259, 3.777, 1.78], [1.259, 6.294, 1.78], [1.259, 1.259, 1.78], [3.777, 3.777, 1.78], [3.777, 6.294, 1.78], [3.777, 1.259, 1.78], [1.259, 5.036, 2.67], [1.259, 7.553, 2.67], [1.259, 2.518, 2.67], [3.777, 5.036, 2.67], [3.777, 7.553, 2.67], [3.777, 2.518, 2.67], [2.518, 2.518, 3.561], [2.518, 5.036, 3.561], [2.518, 0.0, 3.561], [5.036, 2.518, 3.561], [5.036, 5.036, 3.561], [5.036, 0.0, 3.561], [2.521, 6.298, 4.443], [2.524, 1.254, 4.442], [2.521, 3.777, 4.441], [-0.001, 6.297, 4.454], [-0.004, 1.256, 4.455], [5.034, 3.777, 4.453], [1.275, 6.3, 5.335], [3.762, 6.295, 5.338], [3.762, 3.776, 5.338], [1.274, 3.774, 5.332], [3.761, 1.259, 5.345], [1.276, 1.251, 5.33], [3.761, 5.041, 6.222], [1.269, 2.505, 6.211], [1.275, 5.043, 6.216], [3.768, 2.513, 6.225], [1.273, 7.554, 6.238], [3.765, 7.55, 6.238], [0.005, 2.514, 7.053], [5.038, 5.044, 7.05], [0.0, 7.552, 7.09], [2.512, 2.513, 7.151], [2.515, 5.038, 7.163], [2.519, 7.55, 7.183], [5.04, 3.779, 7.863], [5.045, 1.276, 7.933], [-0.001, 6.28, 7.939], [2.524, 3.773, 8.064], [2.526, 1.265, 8.097], [2.518, 6.288, 8.116], [1.167, 3.776, 8.844], [3.878, 3.778, 8.847], [1.179, 1.276, 8.941], [3.872, 1.268, 8.94], [1.177, 6.299, 8.944], [3.854, 6.294, 8.946], [0.805, 4.977, 9.702], [4.236, 4.978, 9.71], [0.806, 2.58, 9.72], [4.235, 2.578, 9.719], [0.857, 0.023, 9.757], [4.192, 0.013, 9.755], [2.528, 1.153, 11.379], [3.759, 3.819, 11.532], [1.276, 3.796, 11.539], [0.009, 6.483, 11.708], [5.033, 2.067, 13.002], [2.52, 5.546, 13.046], [1.27, 0.055, 14.188], [3.77, 0.046, 14.202], [2.518, 2.811, 14.326], [5.035, 4.748, 14.358], [2.514, 5.739, 15.681], [5.036, 1.881, 15.669], [1.258, 3.81, 17.026], [3.774, 3.81, 17.022], [2.515, 0.978, 17.042], [5.034, 6.638, 17.028], [5.032, 1.91, 18.388], [2.517, 5.686, 18.417], [3.775, 0.032, 19.78], [1.255, 0.032, 19.781], [5.032, 4.753, 19.766], [2.515, 2.86, 19.781], [2.514, 5.654, 21.135], [5.032, 1.963, 21.124]]}, "structure_relaxed_in_r2scan": {"lattice_angstrom": [[5.035, 0.0, 0.0], [0.0, 7.553, 0.0], [-2.515, -0.001, 35.934]], "species": ["Y", "Y", "Ir", "Ir", "Ir", "Ir", "Y", "Ir", "Ir", "Y", "C", "C", "C", "C", "C", "C", "C", "C", "C", "C", "C", "C", "C", "C", "C", "C", "C", "C", "C", "C", "C", "C", "C", "C", "C", "C", "C", "C", "C", "C", "C", "C", "C", "C", "C", "C", "C", "C", "C", "C", "C", "C", "C", "C", "C", "C", "C", "C", "C", "C", "C", "C", "C", "C", "C", "C", "C", "C", "C", "C", "C", "C", "C", "C", "C", "C", "C", "C", "C", "C", "C", "C", "C", "C", "C", "C", "C", "C", "C", "C", "C", "C", "C", "C", "C", "C", "C", "C", "C", "C", "C", "C", "C", "C", "C", "C", "C", "C", "C", "C", "C", "C", "C", "C", "C", "C", "C", "C", "C", "C", "C", "C", "C", "C", "C", "C", "C", "C", "C", "C", "C", "C", "C", "C", "C", "C", "C", "C", "C", "C", "C", "C", "Y", "Ir", "Ir", "Y", "Ir", "Ir", "Ir", "Ir", "Y", "Y", "Ir", "Ir", "Ir", "Ir", "Y", "Y", "Ir", "Ir", "Ir", "Ir", "Y", "Y", "Ir", "Ir"], "cartesian_positions_angstrom": [[5.031, 0.966, -13.492], [2.513, 6.588, -13.484], [3.755, 3.848, -13.326], [1.272, 3.85, -13.331], [2.515, 1.784, -12.174], [5.031, 5.852, -12.123], [0.003, 2.725, -10.837], [1.291, 7.612, -10.65], [3.736, 0.075, -10.653], [2.52, 4.92, -10.446], [4.178, 3.785, -8.896], [0.855, 3.788, -8.893], [4.235, 6.354, -8.841], [0.798, 6.358, -8.843], [0.806, 1.195, -8.835], [4.221, 1.197, -8.838], [3.853, 2.518, -8.079], [1.179, 2.517, -8.08], [1.172, 5.042, -8.066], [3.866, 5.035, -8.062], [1.154, -0.0, -7.96], [3.871, 7.554, -7.968], [2.514, 2.519, -7.251], [2.517, 5.047, -7.231], [2.516, -0.003, -7.189], [-0.002, 2.503, -7.075], [0.004, 5.047, -7.059], [-0.009, 0.001, -6.98], [2.52, 3.779, -6.308], [2.518, 1.268, -6.293], [2.516, 6.289, -6.282], [-0.001, 3.774, -6.213], [0.002, 6.29, -6.169], [5.034, 1.267, -6.177], [3.765, 3.775, -5.353], [1.27, 3.777, -5.356], [1.275, 6.293, -5.336], [3.76, 6.29, -5.34], [3.762, 1.267, -5.343], [1.272, 1.265, -5.345], [3.764, 2.516, -4.452], [1.272, 2.516, -4.455], [1.272, 5.038, -4.453], [3.763, 7.554, -4.45], [3.764, 5.038, -4.453], [1.272, 7.557, -4.447], [2.518, 0.0, -3.561], [2.518, 2.518, -3.561], [2.518, 5.036, -3.561], [0.0, 0.0, -3.561], [0.0, 2.518, -3.561], [0.0, 5.036, -3.561], [2.518, 1.259, -2.67], [2.518, 3.777, -2.67], [2.518, 6.294, -2.67], [0.0, 1.259, -2.67], [0.0, 3.777, -2.67], [5.036, 6.294, -2.67], [3.777, 6.294, -1.78], [3.777, 1.259, -1.78], [3.777, 3.777, -1.78], [1.259, 6.294, -1.78], [1.259, 1.259, -1.78], [1.259, 3.777, -1.78], [3.777, 7.553, -0.89], [3.777, 2.518, -0.89], [3.777, 5.036, -0.89], [1.259, 7.553, -0.89], [1.259, 2.518, -0.89], [1.259, 5.036, -0.89], [0.0, 5.036, 0.0], [0.0, 0.0, 0.0], [0.0, 2.518, 0.0], [2.518, 5.036, 0.0], [2.518, 0.0, 0.0], [2.518, 2.518, 0.0], [0.0, 6.294, 0.89], [0.0, 1.259, 0.89], [0.0, 3.777, 0.89], [2.518, 6.294, 0.89], [2.518, 1.259, 0.89], [2.518, 3.777, 0.89], [1.259, 3.777, 1.78], [1.259, 6.294, 1.78], [1.259, 1.259, 1.78], [3.777, 3.777, 1.78], [3.777, 6.294, 1.78], [3.777, 1.259, 1.78], [1.259, 5.036, 2.67], [1.259, 7.553, 2.67], [1.259, 2.518, 2.67], [3.777, 5.036, 2.67], [3.777, 7.553, 2.67], [3.777, 2.518, 2.67], [2.518, 2.518, 3.561], [2.518, 5.036, 3.561], [2.518, 0.0, 3.561], [5.036, 2.518, 3.561], [5.036, 5.036, 3.561], [5.036, 0.0, 3.561], [2.518, 6.3, 4.445], [2.519, 1.253, 4.442], [2.516, 3.777, 4.443], [-0.006, 6.297, 4.458], [-0.006, 1.256, 4.46], [5.033, 3.777, 4.456], [1.273, 6.303, 5.342], [3.757, 6.302, 5.346], [3.758, 3.781, 5.341], [1.273, 3.776, 5.339], [3.755, 1.254, 5.348], [1.275, 1.253, 5.338], [3.759, 5.049, 6.229], [1.27, 2.506, 6.222], [1.27, 5.046, 6.226], [3.761, 2.512, 6.225], [1.269, 7.556, 6.253], [3.761, 7.551, 6.252], [-0.001, 2.513, 7.052], [5.033, 5.043, 7.057], [-0.004, 7.551, 7.105], [2.513, 2.515, 7.162], [2.514, 5.038, 7.172], [2.517, 7.558, 7.2], [5.029, 3.777, 7.859], [5.038, 1.274, 7.94], [-0.006, 6.276, 7.958], [2.51, 3.773, 8.072], [2.517, 1.274, 8.114], [2.516, 6.29, 8.126], [1.152, 3.785, 8.843], [3.87, 3.776, 8.845], [1.171, 1.275, 8.948], [3.865, 1.266, 8.943], [1.18, 6.294, 8.959], [3.848, 6.29, 8.962], [0.799, 4.976, 9.719], [4.215, 4.97, 9.722], [0.792, 2.59, 9.725], [4.231, 2.582, 9.726], [0.858, 0.015, 9.773], [4.18, 0.01, 9.771], [2.518, 1.146, 11.329], [3.737, 3.851, 11.537], [1.29, 3.839, 11.533], [0.0, 6.505, 11.718], [5.032, 2.076, 13.004], [2.514, 5.562, 13.054], [1.274, 0.075, 14.208], [3.757, 0.07, 14.213], [2.515, 2.812, 14.366], [5.033, 4.743, 14.374], [2.514, 5.757, 15.691], [5.033, 1.857, 15.695], [1.258, 3.815, 17.026], [3.772, 3.815, 17.023], [2.515, 0.97, 17.066], [5.033, 6.646, 17.039], [5.032, 1.916, 18.396], [2.516, 5.693, 18.419], [3.777, 0.037, 19.794], [1.255, 0.039, 19.788], [5.034, 4.746, 19.749], [2.516, 2.869, 19.777], [2.515, 5.633, 21.12], [5.034, 1.98, 21.123]]}}, {"contact_face": "(100)", "contact_strains_percent": [0.2, 0.2], "area_angstrom2": 57.1, "formula": "C186Ir28Y16", "electron_barrier_eV": 4.07, "hole_barrier_eV": 1.22, "interface_energy_J_per_m2": 4.57, "rough_electron_barriers_at_the_semiconductors_upper_and_lower_faces_from_the_field_in_its_middle_eV": [4.18, 3.97], "k_mesh": [4, 4, 1], "largest_force_eV_per_angstrom": 0.331, "relaxation_settled": true, "thickest_mixed_layer_angstrom": 0.1, "contact_atoms": 44, "contact_atoms_over_3.6_angstrom_from_the_semiconductors": 28, "structure_from_the_learned_potential": {"lattice_angstrom": [[7.553, 0.0, 0.0], [0.0, 7.553, 0.0], [-2.864, 0.422, 32.975]], "species": ["Ir", "Ir", "Ir", "Ir", "Y", "Y", "Ir", "Ir", "Ir", "Ir", "Y", "C", "Y", "C", "C", "C", "C", "C", "C", "C", "C", "C", "C", "C", "C", "C", "C", "C", "C", "C", "C", "C", "C", "C", "C", "C", "C", "C", "C", "C", "C", "C", "C", "C", "C", "C", "C", "C", "C", "C", "C", "C", "C", "C", "C", "C", "C", "C", "C", "C", "C", "C", "C", "C", "C", "C", "C", "C", "C", "C", "C", "C", "C", "C", "C", "C", "C", "C", "C", "C", "C", "C", "C", "C", "C", "C", "C", "C", "C", "C", "C", "C", "C", "C", "C", "C", "C", "C", "C", "C", "C", "C", "C", "C", "C", "C", "C", "C", "C", "C", "C", "C", "C", "C", "C", "C", "C", "C", "C", "C", "C", "C", "C", "C", "C", "C", "C", "C", "C", "C", "C", "C", "C", "C", "C", "C", "C", "C", "C", "C", "C", "C", "C", "C", "C", "C", "C", "C", "C", "C", "C", "C", "C", "C", "C", "C", "C", "C", "C", "C", "C", "C", "C", "C", "C", "C", "C", "C", "C", "C", "C", "C", "C", "C", "C", "C", "C", "C", "C", "C", "C", "C", "C", "C", "C", "C", "C", "C", "C", "C", "C", "C", "C", "C", "C", "C", "C", "C", "Y", "Y", "Ir", "Ir", "Ir", "Ir", "Y", "Y", "Ir", "Ir", "Ir", "Ir", "Y", "Y", "Ir", "Ir", "Ir", "Ir", "Y", "Y", "Ir", "Ir", "Ir", "Ir", "Y", "Y", "Ir", "Ir", "Ir", "Ir", "Y", "Y"], "cartesian_positions_angstrom": [[4.762, 1.958, -13.686], [2.875, 3.994, -13.699], [0.83, 5.663, -13.677], [6.504, 0.005, -13.637], [1.765, 1.086, -13.035], [5.626, 4.874, -12.582], [6.83, 1.926, -11.851], [2.628, 6.054, -11.824], [1.014, 3.939, -11.551], [4.816, 0.103, -11.473], [3.748, 2.842, -11.221], [2.869, 0.299, -10.886], [0.052, 6.806, -10.841], [5.056, 1.186, -9.801], [5.066, 4.268, -9.795], [2.558, 1.11, -9.789], [7.532, 1.767, -9.784], [0.039, 3.395, -9.734], [5.08, 5.903, -9.709], [2.401, 4.226, -9.701], [2.461, 5.788, -9.679], [1.272, 1.303, -8.996], [6.284, 1.34, -8.961], [6.3, 3.83, -8.957], [3.805, 1.282, -8.946], [3.778, 3.881, -8.933], [3.765, 6.198, -8.898], [6.246, 6.247, -8.839], [1.286, 6.199, -8.831], [1.239, 3.771, -8.834], [1.24, 7.517, -8.066], [3.779, 7.512, -8.052], [6.303, 7.545, -8.06], [3.784, 2.543, -8.042], [6.234, 2.562, -8.016], [1.323, 2.51, -7.986], [6.346, 5.041, -7.976], [1.179, 5.018, -7.934], [3.77, 5.03, -7.93], [2.52, -0.004, -7.146], [5.028, -0.007, -7.149], [7.549, 2.527, -7.138], [-0.01, -0.007, -7.148], [5.019, 2.538, -7.116], [2.546, 2.509, -7.107], [5.041, 5.014, -7.079], [2.502, 5.021, -7.066], [7.539, 5.027, -7.052], [2.528, 1.245, -6.235], [7.556, 1.258, -6.262], [5.025, 1.251, -6.249], [5.043, 6.295, -6.23], [2.512, 6.294, -6.218], [5.033, 3.773, -6.201], [7.548, 6.302, -6.212], [7.552, 3.762, -6.201], [2.521, 3.762, -6.203], [1.256, 1.255, -5.349], [6.297, 1.25, -5.359], [3.777, 1.247, -5.347], [3.779, 6.304, -5.335], [1.259, 6.301, -5.332], [3.776, 3.771, -5.323], [6.289, 6.303, -5.331], [6.294, 3.759, -5.324], [1.26, 3.764, -5.322], [1.257, -0.003, -4.448], [1.261, 2.51, -4.446], [3.781, 7.557, -4.444], [6.292, -0.0, -4.448], [6.294, 5.032, -4.448], [3.774, 2.507, -4.45], [6.296, 2.504, -4.45], [1.258, 5.034, -4.444], [3.777, 5.034, -4.446], [0.0, 0.0, -3.561], [0.0, 2.518, -3.561], [0.0, 5.036, -3.561], [2.518, 0.0, -3.561], [2.518, 2.518, -3.561], [2.518, 5.036, -3.561], [5.036, 0.0, -3.561], [5.036, 2.518, -3.561], [5.036, 5.036, -3.561], [0.0, 1.259, -2.67], [0.0, 3.777, -2.67], [0.0, 6.294, -2.67], [2.518, 1.259, -2.67], [2.518, 3.777, -2.67], [2.518, 6.294, -2.67], [5.036, 1.259, -2.67], [5.036, 3.777, -2.67], [5.036, 6.294, -2.67], [1.259, 6.294, -1.78], [1.259, 1.259, -1.78], [1.259, 3.777, -1.78], [3.777, 6.294, -1.78], [3.777, 1.259, -1.78], [3.777, 3.777, -1.78], [6.294, 6.294, -1.78], [6.294, 1.259, -1.78], [6.294, 3.777, -1.78], [1.259, 7.553, -0.89], [1.259, 2.518, -0.89], [1.259, 5.036, -0.89], [3.777, 7.553, -0.89], [3.777, 2.518, -0.89], [3.777, 5.036, -0.89], [6.294, 7.553, -0.89], [6.294, 2.518, -0.89], [6.294, 5.036, -0.89], [2.518, 5.036, 0.0], [2.518, 0.0, 0.0], [2.518, 2.518, 0.0], [5.036, 5.036, 0.0], [5.036, 0.0, 0.0], [5.036, 2.518, 0.0], [7.553, 5.036, 0.0], [7.553, 0.0, 0.0], [7.553, 2.518, 0.0], [2.518, 6.294, 0.89], [2.518, 1.259, 0.89], [2.518, 3.777, 0.89], [5.036, 6.294, 0.89], [5.036, 1.259, 0.89], [5.036, 3.777, 0.89], [7.553, 6.294, 0.89], [7.553, 1.259, 0.89], [7.553, 3.777, 0.89], [3.777, 3.777, 1.78], [3.777, 6.294, 1.78], [3.777, 1.259, 1.78], [6.294, 3.777, 1.78], [6.294, 6.294, 1.78], [6.294, 1.259, 1.78], [1.259, 3.777, 1.78], [1.259, 6.294, 1.78], [1.259, 1.259, 1.78], [3.777, 5.036, 2.67], [3.777, 7.553, 2.67], [3.777, 2.518, 2.67], [6.294, 5.036, 2.67], [6.294, 7.553, 2.67], [6.294, 2.518, 2.67], [1.259, 5.036, 2.67], [1.259, 7.553, 2.67], [1.259, 2.518, 2.67], [5.036, 2.518, 3.561], [5.036, 5.036, 3.561], [5.036, 0.0, 3.561], [7.553, 2.518, 3.561], [7.553, 5.036, 3.561], [7.553, 0.0, 3.561], [2.518, 2.518, 3.561], [2.518, 5.036, 3.561], [2.518, 0.0, 3.561], [5.036, 3.77, 4.418], [2.528, 3.768, 4.426], [5.03, 6.286, 4.445], [5.042, 1.267, 4.448], [0.006, 3.779, 4.448], [7.542, 6.285, 4.475], [2.498, 6.305, 4.457], [2.499, 1.27, 4.464], [0.018, 1.261, 4.492], [3.796, 3.76, 5.284], [3.765, 6.3, 5.297], [3.773, 1.272, 5.302], [6.259, 3.768, 5.314], [1.306, 3.787, 5.306], [6.288, 6.264, 5.358], [6.304, 1.265, 5.369], [1.229, 6.284, 5.399], [1.25, 1.287, 5.431], [3.766, 5.015, 6.118], [3.75, 0.06, 6.176], [3.804, 2.484, 6.208], [6.26, 7.483, 6.241], [6.287, 4.979, 6.256], [1.282, 4.991, 6.274], [6.308, 2.59, 6.28], [1.311, 2.606, 6.31], [1.224, 0.009, 6.38], [0.029, 4.618, 7.026], [2.614, 2.626, 7.067], [4.968, 7.542, 7.098], [2.561, 7.522, 7.091], [2.605, 5.017, 7.111], [4.92, 4.994, 7.101], [0.035, 3.04, 7.144], [5.048, 2.527, 7.171], [7.416, 0.063, 7.189], [2.977, 6.313, 7.864], [4.52, 6.288, 7.871], [5.342, 1.184, 7.962], [2.971, 3.761, 7.995], [4.654, 3.766, 7.991], [6.872, 0.949, 8.194], [6.561, 5.323, 8.986], [2.806, 1.37, 9.092], [0.069, 2.407, 9.36], [3.685, 6.246, 9.855], [2.003, 4.245, 9.89], [5.621, 0.681, 10.014], [4.734, 3.405, 10.74], [0.864, 7.156, 11.016], [7.492, 4.284, 11.619], [1.782, 2.416, 11.71], [5.644, 6.235, 11.744], [3.687, 0.477, 11.81], [2.797, 5.207, 12.714], [6.549, 1.54, 12.711], [3.679, 2.421, 13.596], [7.512, 6.123, 13.63], [1.79, 0.54, 13.665], [5.622, 4.28, 13.599], [4.672, 7.132, 14.555], [0.886, 3.346, 14.588], [5.578, 2.395, 15.529], [1.827, 6.169, 15.504], [7.46, 0.485, 15.536], [3.728, 4.304, 15.486], [6.547, 5.236, 16.468], [2.791, 1.464, 16.469], [7.494, 2.438, 17.394], [3.692, 6.178, 17.402], [5.576, 0.493, 17.413], [1.876, 4.256, 17.436], [0.926, 7.122, 18.317], [4.613, 3.432, 18.36]]}, "structure_relaxed_in_r2scan": {"lattice_angstrom": [[7.553, 0.0, 0.0], [0.0, 7.553, 0.0], [-2.882, 0.354, 32.944]], "species": ["Ir", "Ir", "Ir", "Ir", "Y", "Y", "Ir", "Ir", "Ir", "Ir", "Y", "C", "Y", "C", "C", "C", "C", "C", "C", "C", "C", "C", "C", "C", "C", "C", "C", "C", "C", "C", "C", "C", "C", "C", "C", "C", "C", "C", "C", "C", "C", "C", "C", "C", "C", "C", "C", "C", "C", "C", "C", "C", "C", "C", "C", "C", "C", "C", "C", "C", "C", "C", "C", "C", "C", "C", "C", "C", "C", "C", "C", "C", "C", "C", "C", "C", "C", "C", "C", "C", "C", "C", "C", "C", "C", "C", "C", "C", "C", "C", "C", "C", "C", "C", "C", "C", "C", "C", "C", "C", "C", "C", "C", "C", "C", "C", "C", "C", "C", "C", "C", "C", "C", "C", "C", "C", "C", "C", "C", "C", "C", "C", "C", "C", "C", "C", "C", "C", "C", "C", "C", "C", "C", "C", "C", "C", "C", "C", "C", "C", "C", "C", "C", "C", "C", "C", "C", "C", "C", "C", "C", "C", "C", "C", "C", "C", "C", "C", "C", "C", "C", "C", "C", "C", "C", "C", "C", "C", "C", "C", "C", "C", "C", "C", "C", "C", "C", "C", "C", "C", "C", "C", "C", "C", "C", "C", "C", "C", "C", "C", "C", "C", "C", "C", "C", "C", "C", "C", "Y", "Y", "Ir", "Ir", "Ir", "Ir", "Y", "Y", "Ir", "Ir", "Ir", "Ir", "Y", "Y", "Ir", "Ir", "Ir", "Ir", "Y", "Y", "Ir", "Ir", "Ir", "Ir", "Y", "Y", "Ir", "Ir", "Ir", "Ir", "Y", "Y"], "cartesian_positions_angstrom": [[4.711, 1.957, -13.662], [2.876, 3.978, -13.658], [0.799, 5.669, -13.707], [6.515, -0.046, -13.631], [1.753, 1.094, -12.999], [5.615, 4.869, -12.514], [6.801, 1.948, -11.911], [2.595, 6.026, -11.818], [0.941, 3.909, -11.618], [4.814, 0.124, -11.499], [3.725, 2.844, -11.169], [2.852, 0.291, -10.893], [0.041, 6.862, -10.82], [5.04, 1.197, -9.814], [5.072, 4.266, -9.794], [2.551, 1.102, -9.798], [7.529, 1.772, -9.812], [0.042, 3.407, -9.73], [5.09, 5.908, -9.701], [2.425, 4.239, -9.687], [2.464, 5.786, -9.691], [1.275, 1.295, -8.997], [6.27, 1.331, -8.981], [6.301, 3.812, -8.949], [3.801, 1.292, -8.962], [3.782, 3.89, -8.918], [3.774, 6.228, -8.919], [6.221, 6.232, -8.826], [1.295, 6.206, -8.832], [1.244, 3.778, -8.844], [1.24, 7.527, -8.073], [3.769, 7.526, -8.061], [6.295, 7.534, -8.067], [3.781, 2.552, -8.058], [6.238, 2.548, -8.027], [1.318, 2.514, -8.007], [6.355, 5.021, -7.978], [1.189, 5.017, -7.939], [3.774, 5.046, -7.942], [2.512, 0.006, -7.152], [5.025, 0.005, -7.152], [7.552, 2.511, -7.142], [-0.011, -0.012, -7.158], [5.019, 2.535, -7.135], [2.537, 2.526, -7.126], [5.045, 5.029, -7.091], [2.509, 5.03, -7.079], [7.543, 5.026, -7.062], [2.528, 1.26, -6.247], [7.542, 1.25, -6.256], [5.028, 1.262, -6.253], [5.041, 6.298, -6.231], [2.508, 6.3, -6.229], [5.036, 3.775, -6.221], [7.548, 6.299, -6.222], [7.55, 3.759, -6.217], [2.52, 3.774, -6.213], [1.254, 1.262, -5.359], [6.286, 1.259, -5.349], [3.779, 1.259, -5.349], [3.775, 6.3, -5.34], [1.253, 6.306, -5.335], [3.779, 3.773, -5.336], [6.294, 6.302, -5.336], [6.293, 3.769, -5.335], [1.257, 3.768, -5.335], [1.259, 0.008, -4.454], [1.26, 2.516, -4.453], [3.777, 7.556, -4.455], [6.293, 0.0, -4.452], [6.295, 5.034, -4.449], [3.778, 2.518, -4.45], [6.293, 2.519, -4.451], [1.258, 5.035, -4.451], [3.777, 5.032, -4.451], [0.0, 0.0, -3.561], [0.0, 2.518, -3.561], [0.0, 5.036, -3.561], [2.518, 0.0, -3.561], [2.518, 2.518, -3.561], [2.518, 5.036, -3.561], [5.036, 0.0, -3.561], [5.036, 2.518, -3.561], [5.036, 5.036, -3.561], [0.0, 1.259, -2.67], [0.0, 3.777, -2.67], [0.0, 6.294, -2.67], [2.518, 1.259, -2.67], [2.518, 3.777, -2.67], [2.518, 6.294, -2.67], [5.036, 1.259, -2.67], [5.036, 3.777, -2.67], [5.036, 6.294, -2.67], [1.259, 6.294, -1.78], [1.259, 1.259, -1.78], [1.259, 3.777, -1.78], [3.777, 6.294, -1.78], [3.777, 1.259, -1.78], [3.777, 3.777, -1.78], [6.294, 6.294, -1.78], [6.294, 1.259, -1.78], [6.294, 3.777, -1.78], [1.259, 7.553, -0.89], [1.259, 2.518, -0.89], [1.259, 5.036, -0.89], [3.777, 7.553, -0.89], [3.777, 2.518, -0.89], [3.777, 5.036, -0.89], [6.294, 7.553, -0.89], [6.294, 2.518, -0.89], [6.294, 5.036, -0.89], [2.518, 5.036, 0.0], [2.518, 0.0, 0.0], [2.518, 2.518, 0.0], [5.036, 5.036, 0.0], [5.036, 0.0, 0.0], [5.036, 2.518, 0.0], [7.553, 5.036, 0.0], [7.553, 0.0, 0.0], [7.553, 2.518, 0.0], [2.518, 6.294, 0.89], [2.518, 1.259, 0.89], [2.518, 3.777, 0.89], [5.036, 6.294, 0.89], [5.036, 1.259, 0.89], [5.036, 3.777, 0.89], [7.553, 6.294, 0.89], [7.553, 1.259, 0.89], [7.553, 3.777, 0.89], [3.777, 3.777, 1.78], [3.777, 6.294, 1.78], [3.777, 1.259, 1.78], [6.294, 3.777, 1.78], [6.294, 6.294, 1.78], [6.294, 1.259, 1.78], [1.259, 3.777, 1.78], [1.259, 6.294, 1.78], [1.259, 1.259, 1.78], [3.777, 5.036, 2.67], [3.777, 7.553, 2.67], [3.777, 2.518, 2.67], [6.294, 5.036, 2.67], [6.294, 7.553, 2.67], [6.294, 2.518, 2.67], [1.259, 5.036, 2.67], [1.259, 7.553, 2.67], [1.259, 2.518, 2.67], [5.036, 2.518, 3.561], [5.036, 5.036, 3.561], [5.036, 0.0, 3.561], [7.553, 2.518, 3.561], [7.553, 5.036, 3.561], [7.553, 0.0, 3.561], [2.518, 2.518, 3.561], [2.518, 5.036, 3.561], [2.518, 0.0, 3.561], [5.04, 3.77, 4.422], [2.532, 3.768, 4.427], [5.037, 6.288, 4.441], [5.039, 1.268, 4.447], [0.012, 3.78, 4.451], [7.548, 6.285, 4.472], [2.501, 6.302, 4.464], [2.505, 1.266, 4.463], [-0.007, 1.265, 4.488], [3.798, 3.766, 5.286], [3.774, 6.303, 5.299], [3.777, 1.269, 5.301], [6.267, 3.771, 5.316], [1.312, 3.791, 5.316], [6.292, 6.259, 5.36], [6.291, 1.265, 5.378], [1.229, 6.301, 5.403], [1.238, 1.29, 5.414], [3.768, 5.017, 6.131], [3.755, 0.06, 6.174], [3.814, 2.478, 6.2], [6.257, 7.485, 6.235], [6.29, 4.979, 6.252], [1.285, 5.003, 6.27], [6.308, 2.59, 6.279], [1.298, 2.599, 6.311], [1.22, 0.021, 6.368], [0.04, 4.632, 7.057], [2.616, 2.633, 7.045], [4.973, 7.544, 7.102], [2.553, 7.521, 7.08], [2.594, 5.02, 7.114], [4.927, 4.996, 7.103], [0.025, 3.026, 7.14], [5.051, 2.518, 7.165], [7.418, 0.082, 7.182], [2.991, 6.312, 7.871], [4.516, 6.294, 7.879], [5.355, 1.19, 7.972], [2.98, 3.747, 8.001], [4.651, 3.757, 7.999], [6.9, 0.952, 8.19], [6.523, 5.252, 8.979], [2.75, 1.359, 9.128], [0.072, 2.395, 9.371], [3.639, 6.248, 9.862], [1.986, 4.213, 9.899], [5.581, 0.661, 10.022], [4.681, 3.37, 10.709], [0.803, 7.11, 10.99], [7.483, 4.241, 11.617], [1.732, 2.355, 11.744], [5.593, 6.185, 11.755], [3.639, 0.415, 11.828], [2.769, 5.158, 12.705], [6.494, 1.484, 12.714], [3.654, 2.35, 13.595], [7.468, 6.077, 13.607], [1.756, 0.452, 13.672], [5.589, 4.21, 13.587], [4.639, 7.064, 14.555], [0.863, 3.278, 14.569], [5.545, 2.332, 15.511], [1.776, 6.099, 15.5], [7.43, 0.426, 15.528], [3.691, 4.226, 15.47], [6.52, 5.166, 16.463], [2.752, 1.38, 16.466], [7.468, 2.37, 17.36], [3.673, 6.122, 17.32], [5.54, 0.442, 17.384], [1.841, 4.188, 17.392], [0.899, 7.044, 18.336], [4.572, 3.367, 18.335]]}}, {"contact_face": "(100)", "contact_strains_percent": [-5.5, -5.5], "area_angstrom2": 25.4, "formula": "C92Ir12Y7", "electron_barrier_eV": 3.69, "hole_barrier_eV": 1.61, "interface_energy_J_per_m2": 4.12, "k_mesh": [6, 6, 1], "largest_force_eV_per_angstrom": 0.245, "relaxation_settled": true, "thickest_mixed_layer_angstrom": 0.0, "contact_atoms": 19, "contact_atoms_over_3.6_angstrom_from_the_semiconductors": 13, "structure_from_the_learned_potential": {"lattice_angstrom": [[5.035, 0.0, 0.0], [0.0, 5.035, 0.0], [-1.262, 1.252, 33.709]], "species": ["Ir", "Ir", "Y", "Ir", "Ir", "Y", "C", "C", "C", "C", "C", "C", "C", "C", "C", "C", "C", "C", "C", "C", "C", "C", "C", "C", "C", "C", "C", "C", "C", "C", "C", "C", "C", "C", "C", "C", "C", "C", "C", "C", "C", "C", "C", "C", "C", "C", "C", "C", "C", "C", "C", "C", "C", "C", "C", "C", "C", "C", "C", "C", "C", "C", "C", "C", "C", "C", "C", "C", "C", "C", "C", "C", "C", "C", "C", "C", "C", "C", "C", "C", "C", "C", "C", "C", "C", "C", "C", "C", "C", "C", "C", "C", "C", "C", "C", "C", "C", "C", "Y", "Ir", "Ir", "Y", "Ir", "Ir", "Y", "Ir", "Ir", "Y", "Ir", "Ir", "Y"], "cartesian_positions_angstrom": [[1.258, 3.769, -13.804], [1.257, 1.27, -13.801], [3.777, 0.003, -13.048], [5.022, 2.522, -11.739], [2.525, 2.521, -11.741], [1.257, -0.0, -11.089], [5.01, 1.738, -9.718], [5.018, 3.285, -9.715], [2.536, 1.74, -9.715], [2.533, 3.286, -9.714], [3.773, 1.353, -8.916], [1.255, 1.361, -8.925], [3.776, 3.677, -8.92], [1.256, 3.667, -8.92], [3.778, 5.033, -8.108], [1.254, -0.003, -8.098], [1.258, 2.513, -7.913], [3.778, 2.519, -7.904], [5.032, 0.008, -7.172], [2.518, 0.012, -7.178], [2.519, 2.522, -7.067], [-0.002, 2.519, -7.062], [5.033, 1.249, -6.22], [2.515, 3.801, -6.236], [5.037, 3.795, -6.229], [2.513, 1.25, -6.226], [3.77, 1.25, -5.334], [1.26, 3.797, -5.341], [3.773, 3.791, -5.344], [1.258, 1.244, -5.332], [1.258, 2.524, -4.457], [3.778, 2.524, -4.453], [3.777, -0.001, -4.448], [1.258, -0.0, -4.442], [2.518, 2.518, -3.561], [2.518, 0.0, -3.561], [0.0, 2.518, -3.561], [0.0, 0.0, -3.561], [2.518, 3.777, -2.67], [2.518, 1.259, -2.67], [0.0, 3.777, -2.67], [0.0, 1.259, -2.67], [3.777, 1.259, -1.78], [3.777, 3.777, -1.78], [1.259, 1.259, -1.78], [1.259, 3.777, -1.78], [3.777, 2.518, -0.89], [3.777, 5.036, -0.89], [1.259, 2.518, -0.89], [1.259, 5.036, -0.89], [0.0, 0.0, 0.0], [0.0, 2.518, 0.0], [2.518, 0.0, 0.0], [2.518, 2.518, 0.0], [0.0, 1.259, 0.89], [0.0, 3.777, 0.89], [2.518, 1.259, 0.89], [2.518, 3.777, 0.89], [1.259, 3.777, 1.78], [1.259, 1.259, 1.78], [3.777, 3.777, 1.78], [3.777, 1.259, 1.78], [1.259, 0.0, 2.67], [1.259, 2.518, 2.67], [3.777, 0.0, 2.67], [3.777, 2.518, 2.67], [2.518, 2.518, 3.561], [2.518, 0.0, 3.561], [5.036, 2.518, 3.561], [5.036, 0.0, 3.561], [2.516, 1.258, 4.442], [2.521, 3.777, 4.441], [-0.006, 3.777, 4.454], [5.03, 1.258, 4.458], [3.76, 3.772, 5.34], [1.272, 1.264, 5.335], [3.755, 1.26, 5.34], [1.273, 3.774, 5.327], [1.274, -0.003, 6.215], [3.756, 5.032, 6.224], [3.757, 2.517, 6.232], [1.273, 2.523, 6.225], [0.001, -0.0, 7.054], [0.0, 2.517, 7.061], [2.513, 2.518, 7.177], [2.511, 0.005, 7.171], [-0.002, 1.257, 7.9], [-0.003, 3.779, 7.91], [2.516, 3.782, 8.095], [2.516, 1.26, 8.107], [3.868, 1.26, 8.912], [1.152, 3.777, 8.914], [1.162, 1.26, 8.911], [3.877, 3.778, 8.916], [4.257, 0.02, 9.708], [0.77, 2.5, 9.707], [0.771, 0.019, 9.707], [4.257, 2.5, 9.707], [2.515, 3.773, 11.086], [0.002, 2.507, 11.734], [5.028, 0.01, 11.736], [2.516, 1.255, 13.044], [1.248, 3.773, 13.794], [3.784, 3.772, 13.8], [-0.001, 1.255, 14.872], [2.513, 2.518, 15.844], [2.514, 5.023, 15.846], [-0.002, 3.771, 16.853], [3.78, 1.254, 17.856], [1.249, 1.255, 17.863], [2.517, 3.772, 18.834]]}, "structure_relaxed_in_r2scan": {"lattice_angstrom": [[5.035, 0.0, 0.0], [0.0, 5.035, 0.0], [-1.254, 1.255, 33.794]], "species": ["Ir", "Ir", "Y", "Ir", "Ir", "Y", "C", "C", "C", "C", "C", "C", "C", "C", "C", "C", "C", "C", "C", "C", "C", "C", "C", "C", "C", "C", "C", "C", "C", "C", "C", "C", "C", "C", "C", "C", "C", "C", "C", "C", "C", "C", "C", "C", "C", "C", "C", "C", "C", "C", "C", "C", "C", "C", "C", "C", "C", "C", "C", "C", "C", "C", "C", "C", "C", "C", "C", "C", "C", "C", "C", "C", "C", "C", "C", "C", "C", "C", "C", "C", "C", "C", "C", "C", "C", "C", "C", "C", "C", "C", "C", "C", "C", "C", "C", "C", "C", "C", "Y", "Ir", "Ir", "Y", "Ir", "Ir", "Y", "Ir", "Ir", "Y", "Ir", "Ir", "Y"], "cartesian_positions_angstrom": [[1.254, 3.785, -13.845], [1.254, 1.248, -13.845], [3.774, -0.001, -12.981], [5.062, 2.516, -11.792], [2.49, 2.517, -11.808], [1.257, -0.001, -11.05], [5.005, 1.74, -9.727], [5.009, 3.291, -9.728], [2.54, 1.74, -9.727], [2.545, 3.295, -9.73], [3.773, 1.348, -8.92], [1.255, 1.358, -8.913], [3.778, 3.682, -8.922], [1.26, 3.672, -8.916], [3.774, 5.031, -8.119], [1.261, -0.004, -8.101], [1.26, 2.516, -7.91], [3.778, 2.516, -7.916], [5.034, 0.001, -7.181], [2.519, 0.003, -7.177], [2.524, 2.515, -7.065], [-0.003, 2.515, -7.067], [5.034, 1.245, -6.229], [2.514, 3.789, -6.23], [5.032, 3.788, -6.233], [2.517, 1.246, -6.224], [3.777, 1.247, -5.337], [1.254, 3.793, -5.342], [3.774, 3.792, -5.341], [1.256, 1.244, -5.338], [1.259, 2.52, -4.454], [3.777, 2.521, -4.454], [3.776, 0.001, -4.448], [1.259, -0.001, -4.446], [2.518, 2.518, -3.561], [2.518, 0.0, -3.561], [0.0, 2.518, -3.561], [0.0, 0.0, -3.561], [2.518, 3.777, -2.67], [2.518, 1.259, -2.67], [0.0, 3.777, -2.67], [0.0, 1.259, -2.67], [3.777, 1.259, -1.78], [3.777, 3.777, -1.78], [1.259, 1.259, -1.78], [1.259, 3.777, -1.78], [3.777, 2.518, -0.89], [3.777, 5.036, -0.89], [1.259, 2.518, -0.89], [1.259, 5.036, -0.89], [0.0, 0.0, 0.0], [0.0, 2.518, 0.0], [2.518, 0.0, 0.0], [2.518, 2.518, 0.0], [0.0, 1.259, 0.89], [0.0, 3.777, 0.89], [2.518, 1.259, 0.89], [2.518, 3.777, 0.89], [1.259, 3.777, 1.78], [1.259, 1.259, 1.78], [3.777, 3.777, 1.78], [3.777, 1.259, 1.78], [1.259, 0.0, 2.67], [1.259, 2.518, 2.67], [3.777, 0.0, 2.67], [3.777, 2.518, 2.67], [2.518, 2.518, 3.561], [2.518, 0.0, 3.561], [5.036, 2.518, 3.561], [5.036, 0.0, 3.561], [2.517, 1.259, 4.445], [2.518, 3.777, 4.444], [0.002, 3.776, 4.457], [5.038, 1.259, 4.459], [3.76, 3.775, 5.339], [1.276, 1.262, 5.345], [3.76, 1.262, 5.34], [1.277, 3.775, 5.341], [1.276, -0.002, 6.229], [3.759, 5.036, 6.225], [3.761, 2.519, 6.231], [1.276, 2.521, 6.235], [-0.002, 0.002, 7.062], [-0.001, 2.514, 7.069], [2.52, 2.513, 7.189], [2.519, 0.0, 7.184], [0.0, 1.256, 7.915], [0.001, 3.778, 7.915], [2.518, 3.777, 8.108], [2.517, 1.255, 8.127], [3.872, 1.259, 8.926], [1.157, 3.774, 8.92], [1.163, 1.256, 8.927], [3.879, 3.775, 8.918], [4.262, 0.025, 9.734], [0.773, 2.489, 9.733], [0.78, 0.022, 9.731], [4.257, 2.493, 9.73], [2.517, 3.775, 11.055], [0.034, 2.544, 11.799], [4.999, -0.027, 11.811], [2.516, 1.256, 12.984], [1.267, 3.768, 13.849], [3.766, 3.777, 13.85], [-0.001, 1.255, 14.841], [2.513, 2.52, 15.91], [2.519, 5.021, 15.909], [0.0, 3.771, 16.899], [3.786, 1.256, 17.886], [1.251, 1.25, 17.893], [2.52, 3.771, 18.956]]}}], "notes_on_the_results": {"notes": ["the search could add or remove atoms at the chemical potentials given, as if from a reservoir, and the interface energy includes what that gained; had the two crystals been their only source, with pure elements left over, the same cells would give 4.55 J/m², or less if those elements reacted in turn"]}, "run_times": ["structure search with the learned potential PET-MAD, 4 runs (111 to 230 atoms): 746 to 1,853 s each on 16 vCPUs (AMD EPYC).", "r²SCAN relaxation in our DFT code, 3 runs (111 to 230 atoms): 267 to 972 s each on 16 vCPUs (AMD EPYC, Intel Xeon).", "r²SCAN single point in our DFT code (166 atoms): 351 s on 16 vCPUs (AMD EPYC).", "r²SCAN single point in our DFT code, 2 runs (111 to 230 atoms): 62 to 343 s each on 16 vCPUs (AMD EPYC, Intel Xeon)."]}